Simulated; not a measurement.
{"formula": "YScRhPd", "space_group": "F-43m", "property": "plasma frequency and Fermi velocity", "method": {"name": "r²SCAN", "program": "The DFT code and BoltzTraP2 26.3.1", "known_error": "In our tests on 28 metals, its plasma frequencies missed the measured ones by 13% in the median and were mostly too high, most of all in the magnets Fe and FeSn, at 1.7 and 2.6 times the measured."}, "notes": ["BoltzTraP2 interpolated the bands from 220 irreducible k-points. The sums over the Fermi surface are at 300 K, without spin–orbit coupling. The plasma frequency is Drude's, unscreened. All electrons are taken to have one mean free path λ, which isn't calculated. Correlations that make electrons heavier are left out."], "values": {"plasma_frequency_eV": 5.75, "rms_fermi_velocity_1e5_m_per_s": 6.63, "resistivity_times_mean_free_path_1e-16_ohm_m2": 10.2}, "structure": {"cell": {"a": 6.718}, "sites": [["Y", "4a", 0, 0, 0], ["Sc", "4b", 0.5, 0.5, 0.5], ["Rh", "4c", 0.25, 0.25, 0.25], ["Pd", "4d", 0.75, 0.75, 0.75]], "relaxed_in": "r²SCAN", "starting_structure": "a calculated one from the Alexandria database"}, "ground_state": {"method": "r²SCAN", "program": "dft", "energy_above_hull_meV_per_atom": 106, "magnetic_order": "none"}, "notes_on_the_results": {"notes": ["On their own k-mesh, these sums have 0.54 states per eV and atom at the Fermi level."]}, "run_times": {"this_property": ["r²SCAN single point with band energies, 5 runs (4 atoms, 8×8×8 k-mesh): from 10 s (bands at 45 k-points) to 33 s (bands at 320 k-points) on 4 vCPUs (Intel Xeon), summing to 1.8 min.", "BoltzTraP2, band interpolation and Boltzmann transport, 3 runs (4 atoms, 3 bands): from 8 s (220 irreducible k-points) to 10 s (104 irreducible k-points) on 4 vCPUs (Intel Xeon), summing to 27 s.", "Together these used 8.8 vCPU-minutes."]}}